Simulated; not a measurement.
{"formula": "TiNb2O6", "space_group": "C2", "property": "Bader charges", "method": {"name": "r²SCAN+U (U = 1.4 eV on Ti), with Bader's analysis of the density", "program": "our DFT code", "known_error": "In our tests on over 100 crystals, our DFT code's and VASP's mean charges of an element differed by 0.01 e in the median, and by about 0.3 e at most, in perchlorates, where our DFT code's match a calculation with all the electrons."}, "notes": ["Sites are numbered by element in the order of the structure's list, and are given only where an element's atoms differ by 0.05 e or more.", "A Bader charge is not an oxidation state: in a salt it's usually smaller, and in an alloy it also counts how the atoms share the space.", "Our own script averages the atoms' charges, and gives any maximum of the density on a bond between two like atoms of a non-metal or metalloid to those atoms.", "Electrons between the atoms, as in an electride, count as an atom's unless the density has a maximum there.", "The remaining notes are on the crystal's structure and ground state.", "r²SCAN+U can choose the wrong magnetic order, or give one to a crystal that really has none.", "A U can give moments to a compound with one d electron that really has none, as it does the metal SrVO₃, and VO₂, whose ions really pair.", "With a U, an order of the d orbitals can distort a crystal far more than it really does."], "caution": "The crystal's structure or ground state is in some doubt; see the notes after the results.", "structure": {"cell": {"a": 15.148, "b": 8.65, "c": 4.65, "beta": 91.42}, "sites": [["Ti", "2a", 0, 0, 0], ["Ti", "4c", 0.1677, 0.4769, 0.5112], ["Nb", "2a", 0, 0.3621, 0], ["Nb", "2b", 0, 0.6944, 0.5], ["Nb", "4c", 0.1543, 0.1553, 0.5047], ["Nb", "4c", 0.1793, 0.811, 0.9998], ["O", "4c", 0.0549, 0.5024, 0.2733], ["O", "4c", 0.0555, 0.1724, 0.2407], ["O", "4c", 0.0584, 0.8256, 0.2389], ["O", "4c", 0.1023, 0.3186, 0.7579], ["O", "4c", 0.1103, 0.6614, 0.7406], ["O", "4c", 0.1125, 0.9843, 0.7862], ["O", "4c", 0.22, 0.9798, 0.2731], ["O", "4c", 0.2214, 0.3136, 0.2446], ["O", "4c", 0.2239, 0.6528, 0.265]], "relaxed_in": "r²SCAN+U (U = 1.4 eV on Ti)", "starting_structure": "a calculated one from the Alexandria database"}, "values": {"mean_charges_e": {"Ti": 2.07, "Nb": 2.7, "O": -1.25}, "charges_of_unlike_sites_e": {"Nb1": 2.79, "Nb2": 2.79, "Nb3": 2.51, "Nb4": 2.8, "O1": -1.25, "O2": -1.24, "O3": -1.23, "O4": -1.24, "O5": -1.25, "O6": -1.27, "O7": -1.26, "O8": -1.22, "O9": -1.25}, "mean_basin_volumes_Å3": {"Ti": 7.9, "Nb": 9.7, "O": 12.4}}, "ground_state": {"method": "r²SCAN+U", "program": "our DFT code", "energy_above_hull_meV_per_atom": 45, "magnetic_order": "antiferromagnetic"}, "notes_on_the_results": {"notes": ["The remaining notes are on the crystal's structure and ground state.", "The crystal's relaxation began in space group P321 with 27 atoms in the primitive cell, and didn't keep that symmetry.", "The crystal comes out as a metal with its U, which suits insulators: a U favours moments, and an order of charges or orbitals that would open a gap can be missed."]}, "run_times": {"this_property": ["Our DFT code, r²SCAN+U single point with Bader charges (54 atoms, 144 k-points, spin-polarised): 18 min on 16 vCPUs (AMD EPYC)."]}}